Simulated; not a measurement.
{"formula": "KLaS2", "space_group": "R-3m", "property": "point defect", "of": {"defect": "Tb on La's site"}, "method": {"name": "HSE06 supercell at one k-point, with the atoms held where r²SCAN+rVV10 left them after a search in PBEsol, and corrected for its size, with the 4f electrons of Tb held in the core, as many as Tb³⁺ has", "program": "VASP 6.6.1, with our DFT code for the band gap and the permittivities, and pydefect 0.10.1 for the correction", "known_error": "This sort of defect wasn't checked systematically, but donors' levels deeper than 0.1 eV were 0.3 eV from measured ones on average, and anion vacancies' 0.5 eV; any level at which the 4f shell of Tb gains or loses an electron is missing, and so is any charge that needs one; it binds localised holes less deeply than our study in r²SCAN, by up to 2 eV in the widest gaps."}, "notes": ["Charges from +4 to −2 were calculated, in a supercell of 48 atoms whose images lie 11.5 Å apart. There, at one mean-value k-point, away from Γ, VASP relaxed 20 defect structures with PBEsol, and then, with r²SCAN+rVV10, the best at each charge that the defect held. A relaxation stops, often at its first step in the second functional, once it is predicted to gain under 4 meV more in the first or 8 meV in the second, and that gain is counted. One that runs out of steps may have up to 50 meV left. The size correction (after Kumagai and Oba) uses a static permittivity of 7.2 to 13.9 by axis.", "An electron that might trap itself beside it wasn't sought. This Tb has no valence electron left to give once the defect's charge is 0, so at +2 the further holes are on the host's atoms. Only the nearest neighbours are listed, so longer bonds may be left out.", "The remaining notes are on the crystal's structure and ground state.", "The gap in r²SCAN+rVV10 is typically 20 to 30% too narrow, by our tests."], "caution": "Some of these results are doubtful; see the notes after them.", "values": {"host_band_gap_eV": 3.49, "stable_charges": [2, 0], "transition_levels": [{"charges": "+2/0", "above_valence_band_eV": 0.39, "below_conduction_band_eV": 3.09}]}, "structure": {"cell": {"a": 4.273, "c": 21.747}, "sites": [["K", "3a", 0, 0, 0], ["La", "3b", 0, 0, 0.5], ["S", "6c", 0, 0, 0.2374]], "relaxed_in": "r²SCAN+rVV10", "starting_structure": "a measured one from the Crystallography Open Database"}, "ground_state": {"method": "r²SCAN+rVV10", "program": "our DFT code", "energy_above_hull_meV_per_atom": 0, "magnetic_order": "none"}, "notes_on_the_results": {"notes": ["VASP then ran HSE06 on three of the defect's structures and on the perfect cell, with the atoms held. Those are the states that were stable in r²SCAN or might become so, and the hybrid hasn't tested any other charge. The valence-band top is the perfect cell's highest level, moved by r²SCAN's step from its k-point to the true top, and the gap of 3.5 eV is HSE06's by our DFT code.", "As the Fermi level rises through the gap, the defect's charge goes from +2 to 0. (+2/0) lies 0.39 eV above the valence-band top and 3.09 eV below the conduction-band bottom. It takes more than one electron at once (negative U), and there the charge +1 lies 0.37 eV higher. No negative state was found to be stable in the gap.", "Counting from the valence-band top, the study from r²SCAN+rVV10's energies, in the same gap, has (+2/+1) unsettled at 0.03 eV; (+1/0) at 0.34 eV. That study's energy at a charge of +1 isn't plain r²SCAN's, whose self-interaction tends to spread a carrier. The trapped hole's energy is taken from its orbital, as calculated in the same structure without that carrier.", "At a charge of 0, it has 6 S at 2.81 Å, where La had 6 S at 2.91 Å. At a charge of +2, it has 6 S at 2.63 to 2.80 Å, where La had 6 S at 2.91 Å, and lies 0.5 Å off the site, and 2 S atoms have moved 0.9 Å towards the defect's site, and two S have formed a bond of 2.15 Å.", "With self-interaction taken out, the study in r²SCAN traps a hole 0.34 eV from the valence-band top, at a charge of +1. Methods can differ by half an eV or more on such a carrier, even on one structure.", "The 4f electrons of Tb are held in the core, so any band edge, level or trapping that they would bring is left out. Much of the conduction-band bottom lies on La, whose 4f levels r²SCAN+rVV10 misplaces, so the defect's levels are less sure than usual.", "In the study in r²SCAN, the last hole at a charge of +2 is bound hardly more deeply, if at all, than one that traps itself in the perfect crystal, which gains 0.17 eV with its self-interaction avoided. So it may belong or pass to the host, and that charge may not be stable. HSE06 often makes so wide a gap too narrow, by a few tenths of an eV or, in the widest, by over 2 eV, so levels may lie further from one edge or both than is given, and one just inside the true gap may be missed."]}, "run_times": {"this_property": ["Our DFT code, r²SCAN single point, 2 runs (4 atoms): 4 s (108 k-points) and 5 s (392 k-points) on 4 vCPUs (AMD EPYC).", "Our DFT code, r²SCAN single point with band energies, 2 runs (4 atoms, 108 k-points): 5 s (bands at 68 k-points) and 6 s (bands at 8 k-points) on 4 vCPUs (AMD EPYC).", "Our DFT code, HSE06 single point with band energies (4 atoms, 108 k-points, bands at 1 k-point): 20 s on 16 vCPUs (Intel Xeon).", "Our DFT code, r²SCAN single point with band energies (4 atoms, 196 k-points, bands at 4 k-points): 5 s on 4 vCPUs (Intel Xeon).", "Our DFT code, r²SCAN DFPT Γ-point phonons, permittivity and Born charges with their ground state (4 atoms, 108 k-points, further k-points of its own for the field's response): 33 s on 4 vCPUs (Intel Xeon).", "pydefect, finite-size charge corrections, 25 runs: 2 to 5 s each on 4 vCPUs, summing to 64 s.", "Its runs, timed or not, include those on the perfect crystal, and the semilocal search for the defect's structures."]}}